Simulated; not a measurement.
{"formula": "TlCu2TaS4", "space_group": "Ama2", "property": "Bader charges", "method": {"name": "r²SCAN, with Bader's analysis of the density", "program": "our DFT code", "known_error": "In our tests on over 100 crystals, our DFT code's and VASP's mean charges of an element differed by 0.01 e in the median, and by about 0.3 e at most, in perchlorates, where our DFT code's match a calculation with all the electrons."}, "notes": ["Sites are numbered by element in the order of the structure's list, and are given only where an element's atoms differ by 0.05 e or more.", "A Bader charge is not an oxidation state: in a salt it's usually smaller, and in an alloy it also counts how the atoms share the space.", "Our own script averages the atoms' charges, and gives any maximum of the density on a bond between two like atoms of a non-metal or metalloid to those atoms.", "The values leave out spin–orbit coupling.", "The remaining notes are on the crystal's structure and ground state.", "r²SCAN puts Cu's and Ag's filled d levels too high, so such a compound's gap is typically 0.6 to 1.1 eV too narrow, and can close.", "With spin–orbit coupling a gap in r²SCAN is usually too narrow, so it needn't be nearer the real one than the gap without."], "structure": {"cell": {"a": 7.418, "b": 18.394, "c": 5.521}, "sites": [["Tl", "4b", 0.25, 0.1815, 0], ["Cu", "4a", 0, 0, 0.2263], ["Cu", "4b", 0.25, 0.394, 0.2082], ["Ta", "4b", 0.25, 0.3885, 0.7078], ["S", "4b", 0.25, 0.2909, 0.4538], ["S", "4b", 0.25, 0.493, 0.4713], ["S", "8c", 0, 0.394, 0.9524]], "relaxed_in": "r²SCAN", "starting_structure": "a calculated one from the Materials Project"}, "values": {"mean_charges_e": {"Tl": 0.73, "Cu": 0.48, "Ta": 1.92, "S": -0.9}, "charges_of_unlike_sites_e": {"S1": -0.97, "S2": -0.86, "S3": -0.89}, "mean_basin_volumes_Å3": {"Tl": 33.1, "Cu": 13.6, "Ta": 13.6, "S": 28.6}}, "ground_state": {"method": "r²SCAN", "program": "our DFT code", "energy_above_hull_meV_per_atom": 0, "magnetic_order": "none"}, "run_times": {"this_property": ["Our DFT code, r²SCAN single point with Bader charges (16 atoms, 135 k-points): 64 s on 4 vCPUs (AMD EPYC)."]}}